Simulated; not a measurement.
{"formula": "ZnNiO(AsO4)", "space_group": "Pnma", "property": "Bader charges", "method": {"name": "r²SCAN+U (U = 2.4 eV on Ni), with Bader's analysis of the density", "program": "our DFT code", "known_error": "In our tests on over 100 crystals, our DFT code's and VASP's mean charges of an element differed by 0.01 e in the median, and by about 0.3 e at most, in perchlorates, where our DFT code's match a calculation with all the electrons."}, "notes": ["Sites are numbered by element in the order of the structure's list, and are given only where an element's atoms differ by 0.05 e or more.", "A Bader charge is not an oxidation state: in a salt it's usually smaller, and in an alloy it also counts how the atoms share the space.", "Our own script averages the atoms' charges, and gives any maximum of the density on a bond between two like atoms of a non-metal or metalloid to those atoms.", "The remaining notes are on the crystal's structure and ground state.", "In our tests on oxides, the gap in r²SCAN with a U missed measured ones by 0.5 eV on average, and was about as often too wide as too narrow.", "r²SCAN+U can choose the wrong magnetic order, or give one to a crystal that really has none."], "values": {"mean_charges_e": {"Zn": 1.38, "Ni": 1.52, "As": 2.85, "O": -1.15}, "charges_of_unlike_sites_e": {"O1": -1.22, "O2": -1.2, "O3": -0.96, "O4": -1.18}, "mean_basin_volumes_Å3": {"Zn": 11.2, "Ni": 7.6, "As": 7.5, "O": 13.5}}, "structure": {"cell": {"a": 7.805, "b": 5.953, "c": 8.079}, "sites": [["Zn", "4c", 0.0081, 0.25, 0.3103], ["Ni", "4a", 0, 0, 0], ["As", "4c", 0.3446, 0.25, 0.8202], ["O", "4c", 0.0031, 0.25, 0.5406], ["O", "4c", 0.1476, 0.25, 0.9059], ["O", "4c", 0.3925, 0.25, 0.4047], ["O", "8d", 0.1413, 0.5119, 0.2042]], "relaxed_in": "r²SCAN+U (U = 2.4 eV on Ni)", "starting_structure": "a calculated one from the Alexandria database"}, "ground_state": {"method": "r²SCAN+U", "program": "our DFT code", "energy_above_hull_meV_per_atom": 77, "magnetic_order": "ferromagnetic"}, "notes_on_the_results": {"notes": ["The remaining notes are on the crystal's structure and ground state.", "The gap depends on the magnetic order: on the k-points of the final runs in r²SCAN+U, an order with opposed spins at +2.1 meV per Ni has a gap about 0.5 eV wider than the given order's."]}, "run_times": {"this_property": ["Our DFT code, r²SCAN+U single point with Bader charges (32 atoms, 128 k-points, spin-polarised): 94 s on 16 vCPUs (AMD EPYC)."]}}